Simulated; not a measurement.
{"formula": "Y3Ir5B2", "space_group": "P4/mbm", "property": "Mössbauer parameters", "of": {"nucleus": "193Ir"}, "method": {"name": "r²SCAN", "program": "dft", "known_error": "These runs use's own PAW data, which differ from the ground state's."}, "notes": ["Spin–orbit coupling is left out, which can move the gradients at and beside Ir. In our tests it moved some heavy elements' by next to nothing, and Bi's in Bi₂Se₃ by over half.", "Where the asymmetry is near 1, the signs and Vzz's axis say little."], "values": {"sites": {"Ir1": {"isomer_shift_mm_per_s": 0.09, "quadrupole_splitting_mm_per_s": -3.32, "Vzz_1e21_V_per_m2": -18.8, "asymmetry": 0.96, "Vzz_axis": "at right angles to c"}, "Ir2": {"isomer_shift_mm_per_s": 0.21, "quadrupole_splitting_mm_per_s": -1.3, "Vzz_1e21_V_per_m2": -7.66, "asymmetry": 0.8, "Vzz_axis": "at right angles to c"}}, "mean_isomer_shift_mm_per_s": 0.19}, "structure": {"cell": {"a": 9.932, "c": 3.196}, "sites": [["Y", "2a", 0, 0, 0], ["Y", "4g", 0.1773, 0.6773, 0], ["Ir", "2c", 0, 0.5, 0.5], ["Ir", "8j", 0.0697, 0.2334, 0.5], ["B", "4g", 0.3817, 0.8817, 0]], "relaxed_in": "r²SCAN", "starting_structure": "a guess, made by putting other elements into a known structure and scaling its cell"}, "ground_state": {"method": "r²SCAN", "program": "dft", "energy_above_hull_meV_per_atom": 62, "magnetic_order": "none"}, "notes_on_the_results": {"notes": ["The parameters are for atoms at rest. Velocities are for the γ ray of 73 keV. The splitting has the sign of eQVzz, for the ground level's tabulated quadrupole moment Q of +751 mb (Stone, IAEA, INDC(NDS)-0833, 2021). A site's number counts its element's sites in the structure's order.", "By Löwdin's projections in the DFT code, Ir1's d orbitals hold 7.89 electrons, and dxy + dx²−y² − (dxz + dyz)/2 − dz² is +0.19, with z along the axis of Vzz; Ir2's d orbitals hold 7.97 electrons, and dxy + dx²−y² − (dxz + dyz)/2 − dz² is +0.11, with z along the axis of Vzz. These counts move charge from anions to cations, so they compare only between sites with like neighbours, and to about 0.03 electron. A positive imbalance makes Vzz more positive, but uneven p orbitals, which aren't counted, often outweigh it.", "The isomer shift is against Ir metal, from the density at the nucleus by a straight line that is fitted to the measured shifts of 7 sites. So few sites make the known error itself unsure, and five of them are complex ions, which we calculated in salts of our own choice."]}, "run_times": {"this_property": ["r²SCAN single point with electric field gradients (20 atoms, 600 k-points): 53 s on 4 vCPUs (Intel Xeon).", "r²SCAN single point with electric field gradients on a coarser k-mesh as a check (20 atoms, 288 k-points): 59 s on 4 vCPUs (Intel Xeon).", "r²SCAN single point (20 atoms, 288 k-points): 20 s on 16 vCPUs (Intel Xeon).", "Together these used 13 vCPU-minutes."]}}